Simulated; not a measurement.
{"formula": "SrIrIn3", "space_group": "Pnma", "property": "relaxed structure and formation energy", "method": {"name": "r²SCAN", "program": "dft", "known_error": "On alloys and other crystals with few anions or none in our tests, it missed measured formation enthalpies by 0.05 eV per atom and volumes by 1.5% on average. Its competing phases and elements may have used any of our builds. Put on one zero, their energies agreed within 0.13 meV per atom in nine of ten, but about one magnetic run in fifty ended in another state."}, "notes": ["A learned potential took the relaxation's first steps, and DFT finished it. No distortion of lower symmetry was looked for, except any that an order of spins or orbitals brings, so the crystal may be unstable against one.", "The values with spin–orbit coupling rest on a further run, with no atom moved. All the others leave it out.", "The hull is built from a list of measured and predicted phases of these elements, in the same method. Most of those were relaxed by a learned potential and then loosely by DFT, which in a few left the potential's cell as it was.", "In our tests the cohesive energies of 22 transition metals missed by 0.4 eV per atom on average, and a compound carries its elements' errors in proportion.", "The states at the Fermi level are averaged over about 0.1 eV.", "A label such as In1 counts that element's sites, in the structure's order.", "The formation energy is relative to fcc Sr (ferromagnetic in r²SCAN, unlike the real metal; the moments lower that metal by about 8 meV per Sr atom), fcc Ir and tetragonal In.", "Our list of phases has no other structure of this formula, so none was compared."], "values": {"formation_energy_eV_per_atom": -0.479, "energy_above_hull_meV_per_atom": 18, "cohesive_energy_eV_per_atom": 3.7, "band_gap_eV": 0.0, "states_at_fermi_level_per_eV_per_atom": 0.52, "unenhanced_sommerfeld_coefficient_mJ_per_K2_per_mol_of_atoms": 1.22, "density_g_per_cm3": 8.39, "volume_Å3_per_atom": 24.7, "magnetic_order": "none", "formation_energy_with_spin_orbit_eV_per_atom": -0.476, "band_gap_with_spin_orbit_eV": 0.0, "states_at_fermi_level_with_spin_orbit_per_eV_per_atom": 0.53, "dimensions_of_bonding": 3, "is_polar": false, "nearest_neighbours_Å": {"Ir–In": 2.66, "Sr–In": 3.35}, "neighbours": {"Sr": "11 In at 3.35 to 4.04 Å, 2 Ir at 3.36 Å and 2 Sr at 4.23 Å [1 more Ir at 4.17 Å]", "Ir": "7 In (2 at 2.66, 1 at 2.74 and 4 at 2.83 Å) and 2 Sr at 3.36 Å", "In1": "3 Ir (1 at 2.74 and 2 at 2.83 Å), 6 In at 3.03 to 3.36 Å and 3 Sr (2 at 3.35 and 1 at 3.46 Å) [distorted cuboctahedron]", "In2": "2 Ir at 2.83 Å, 6 In at 3.03 to 3.28 Å and 4 Sr (2 at 3.44, 1 at 3.72 and 1 at 4.04 Å)", "In3": "2 Ir at 2.66 Å (159° apart), 6 In (2 at 3.26, 2 at 3.28 and 2 at 3.36 Å) and 4 Sr (2 at 3.51, 1 at 3.81 and 1 at 3.82 Å) [distorted cuboctahedron]"}, "lowest_mixture_of_other_formulas": [{"formula": "SrIrIn4", "space_group": "Pmma", "share_of_atoms": 0.6, "formation_energy_eV_per_atom": -0.48, "structure_is_from": "the Materials Project"}, {"formula": "SrIrIn2", "space_group": "Cmcm", "share_of_atoms": 0.4, "formation_energy_eV_per_atom": -0.525, "structure_is_from": "the Materials Project"}], "energy_above_that_mixture_meV_per_atom": 18}, "structure": {"cell": {"a": 9.166, "b": 4.513, "c": 11.943}, "sites": [["Sr", "4c", 0.195, 0.25, 0.0014], ["Ir", "4c", 0.1103, 0.25, 0.356], ["In", "4c", 0.0566, 0.25, 0.5818], ["In", "4c", 0.3572, 0.25, 0.7156], ["In", "4c", 0.3862, 0.25, 0.2856]], "relaxed_in": "r²SCAN", "before_relaxation": {"source": "a calculated one from the Alexandria database", "space_group": "Pnma", "cell": {"a": 9.27, "b": 4.553, "c": 11.95}, "sites": [["Sr", "4c", 0.1968, 0.25, 0.0015], ["Ir", "4c", 0.1116, 0.25, 0.3554], ["In", "4c", 0.0563, 0.25, 0.583], ["In", "4c", 0.3535, 0.25, 0.7149], ["In", "4c", 0.3892, 0.25, 0.2891]]}}, "notes_on_the_results": {"notes": ["The relaxed crystal is itself among the listed phases, one from Alexandria.", "No lower state came from starting with parallel or opposed spins."]}, "run_times": {"relaxation_and_ground_state": ["The learned potential PET-MAD, first guess at the structure, which DFT may not use (20 atoms): 9 s on 4 vCPUs (AMD EPYC).", "r²SCAN single point, 2 runs (20 atoms): 32 s (72 k-points, light settings) and 66 s (24 k-points, spin-polarised) on 4 vCPUs (Intel Xeon).", "r²SCAN single point, 8 runs: from 20 s (20 atoms, 72 k-points, spin-polarised, light settings) to 40 s (40 atoms, 36 k-points, spin-polarised, light settings) on 16 vCPUs (Intel Xeon), summing to 3.7 min.", "r²SCAN relaxation (20 atoms, 72 k-points, 5 steps): 36 s on 16 vCPUs (Intel Xeon).", "r²SCAN single point with band energies (20 atoms, 108 k-points, bands at 102 k-points): 34 s on 16 vCPUs (Intel Xeon).", "r²SCAN single point with density of states (20 atoms, 48 k-points, 384-point k-mesh for the density of states): 47 s on 16 vCPUs (Intel Xeon).", "r²SCAN+SOC single point with density of states (20 atoms, 48 k-points, 384-point k-mesh for the density of states): 2.7 min on 16 vCPUs (Intel Xeon).", "Together these used 2.4 vCPU-hours."]}}